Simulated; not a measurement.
{"formula": "PaHfSe4", "space_group": "C2/m", "property": "relaxed structure and formation energy", "method": {"name": "r²SCAN+rVV10", "program": "dft", "known_error": "On compounds of Pa to Cm in our tests, with or without rVV10, it missed over 50 measured formation enthalpies by 0.07 to 0.08 eV per atom and 147 volumes by 2.2% on average. Its competing phases and elements may have used any of our builds. Put on one zero, their energies agreed within 0.13 meV per atom in nine of ten, but about one magnetic run in fifty ended in another state."}, "notes": ["A learned potential took the relaxation's first steps, and DFT finished it. No distortion of lower symmetry was looked for, except any that an order of spins or orbitals brings, so the crystal may be unstable against one.", "The values with spin–orbit coupling rest on a further run, with no atom moved and the spins started along c. All the others leave it out. With Pa to Cm we haven't tested the coupling's effect on the formation energy against measurement, and it can differ much between functionals and between programs.", "The hull is built from a list of measured and predicted phases of these elements, in the same method. Most of those were relaxed by a learned potential and then loosely by DFT, which in a few left the potential's cell as it was.", "In our tests the cohesive energies of 22 transition metals missed by 0.4 eV per atom on average, and a compound carries its elements' errors in proportion.", "In our tests the cohesive energies of Th to Cm missed by up to 1 eV per atom.", "A label such as Se1 counts that element's sites, in the structure's order.", "Our list of phases has no other structure of this formula, so none was compared.", "Few compounds of Pa have been made, so a missing competing phase is likelier than usual.", "A partly filled 5f shell has several states in r²SCAN, and a calculation can end in one that is up to 0.1 eV per atom above the lowest, with another gap and another ranking of the magnetic orders.", "The moments on protactinium are the spins alone, without the orbital moment, which opposes the spin and is usually as large or larger. The real moments on protactinium, and their order, may be quite different, or they may vanish.", "Protactinium has no stable isotope, so this crystal is radioactive.", "Its gap is called direct or indirect in the zone of the magnetic cell, which is twice as large as the crystal's primitive cell and folds its bands. r²SCAN puts the filled 5f levels of protactinium too high and the empty ones too low, so the real gap may be much wider than r²SCAN's.", "Its two gaps alone don't show whether spin–orbit coupling has inverted the bands.", "With spin–orbit coupling a gap in r²SCAN+rVV10 is usually too narrow, unless the bands are inverted, so it needn't be nearer the real one than the gap without.", "r²SCAN+rVV10 can choose the wrong magnetic order, or give one to a crystal that really has none."], "caution": "Some of these results are doubtful; see the notes after them.", "values": {"formation_energy_eV_per_atom": -1.511, "energy_above_hull_meV_per_atom": 80, "cohesive_energy_eV_per_atom": 5.57, "band_gap_eV": 0.29, "gap_is_direct": false, "least_direct_gap_eV": 0.34, "density_g_per_cm3": 7.08, "volume_Å3_per_atom": 28.36, "magnetic_order": "antiferromagnetic", "kind_of_order_is_decided_in_this_method": true, "net_moment_μB_per_formula_unit": 0.0, "formation_energy_with_spin_orbit_eV_per_atom": -1.512, "band_gap_with_spin_orbit_eV": 0.17, "dimensions_of_bonding": 2, "is_polar": false, "nearest_neighbours_Å": {"Hf–Se": 2.67, "Pa–Se": 2.85}, "neighbours": {"Pa": "6 Se at 2.85 Å [PaSe₆ octahedron, angles 85 to 95°]", "Hf": "6 Se (2 at 2.67 and 4 at 2.71 Å) [HfSe₆ octahedron, angles 86 to 94°]", "Se1": "2 Hf at 2.71 Å and 1 Pa at 2.85 Å", "Se2": "1 Hf at 2.67 Å and 2 Pa at 2.85 Å"}, "shortest_distances_of_other_pairs_Å": {"Pa–Pa": 3.96, "Hf–Hf": 3.96, "Pa–Hf": 3.99}, "lowest_mixture_of_other_formulas": [{"formula": "HfSe2", "space_group": "P-3m1", "share_of_atoms": 0.5, "formation_energy_eV_per_atom": -1.545, "structure_is_from": "the Materials Project"}, {"formula": "PaSe2", "space_group": "Pnma", "share_of_atoms": 0.5, "formation_energy_eV_per_atom": -1.637, "structure_is_by_analogy": true}], "energy_above_that_mixture_meV_per_atom": 80}, "structure": {"cell": {"a": 14.139, "b": 3.963, "c": 6.921, "beta": 118.63}, "sites": [["Pa", "2a", 0, 0, 0], ["Hf", "2d", 0, 0.5, 0.5], ["Se", "4i", 0.1223, 0, 0.7713], ["Se", "4i", 0.3734, 0, 0.6872]], "relaxed_in": "r²SCAN+rVV10", "before_relaxation": {"source": "a calculated one from the Alexandria database", "space_group": "C2/m", "cell": {"a": 15.049, "b": 3.946, "c": 6.871, "beta": 115.09}, "sites": [["Pa", "2a", 0, 0, 0], ["Hf", "2d", 0, 0.5, 0.5], ["Se", "4i", 0.1129, 0, 0.7594], ["Se", "4i", 0.3828, 0, 0.706]]}}, "notes_on_the_results": {"notes": ["Through its 6 Se, Pa shares edges with 2 Pa and 4 Hf. Through its 6 Se, Hf shares edges with 4 Pa and 2 Hf.", "The strongest bonds, judged by their lengths, form layers, and the shortest contact between those is Se–Se at 3.76 Å.", "The formation energy is relative to tetragonal Pa, hcp Hf and trigonal Se.", "Against the structure on which the magnetic orders were first compared, the lowest one's relaxation strains the crystal by up to 2.1%."]}, "run_times": {"relaxation_and_ground_state": ["The learned potential PET-MAD, first guess at the structure, which DFT may not use (6 atoms): 9 s on 4 vCPUs (AMD EPYC).", "r²SCAN+rVV10 single point, 2 runs (6 atoms): 19 s (60 k-points, spin-polarised) and 25 s (288 k-points, light settings) on 4 vCPUs (Intel Xeon).", "r²SCAN+rVV10 single point, 15 runs (spin-polarised, light settings): from 11 s (6 atoms, 360 k-points) to 4.2 min (24 atoms, 100 k-points) on 16 vCPUs (Intel Xeon), summing to 10 min.", "r²SCAN+rVV10 relaxation, 8 runs (spin-polarised): from 34 s (6 atoms, 240 k-points, 7 steps) to 6.0 min (24 atoms, 36 k-points, 7 steps) on 16 vCPUs (Intel Xeon), summing to 15 min.", "r²SCAN+rVV10 single point with band energies, 3 runs (12 atoms, spin-polarised): from 28 s (48 k-points, bands at 10 k-points) to 91 s (144 k-points, bands at 29 k-points) on 16 vCPUs (Intel Xeon), summing to 3.5 min.", "r²SCAN+rVV10+SOC single point with band energies, 2 runs (12 atoms, 48 k-points): 2.4 min (bands at 10 k-points) and 2.5 min (with a search for the band edges over many further k-points) on 16 vCPUs (Intel Xeon).", "Together these used 9.1 vCPU-hours."]}}